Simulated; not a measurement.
{"case": "Be in place of Ga or In at the interface of In₀.₅Ga₀.₅P on GaAs(001)", "method": "The results below are calculated by density functional theory, and not measured. Each follows the name of its functional. The learned potential PET-MAD relaxed 103 starting structures. From its lowest and displacements of the best, r²SCAN in our DFT code (PAW, 500 eV, Gaussian smearing of 0.1 eV) relaxed 22 to 0.02 eV/Å on a shifted 3×3 k-mesh, and gave the listed sites' values on 7×7. The cell keeps the clean superlattice's size. HSE06, also in our DFT code, ran on the whole cell at r²SCAN's structures. Its value is its difference from r²SCAN on 2×2, added to r²SCAN's. Taking that on 2×2 with another shift instead moves the energies and shifts that are given by up to 0.02 eV. Band edges are the bulk crystal's in the same functional, placed in the cell by the potential at its atoms. For the lower density, only each region's lowest site, and any undistorted rival of a distorted one, were relaxed again by r²SCAN in a wider cell, with spin where they had it and values on 4×4. The meshes leave a change of under about 0.03 eV between the densities unresolved. A site has spin only where a moment is given. Nothing has spin–orbit coupling.", "check_against_measurements": "Eight partition energies, of B, P and As between Si or Ge and SiGe and of Be and Zn at junctions on GaAs and InP, were compared with values worked out from measured concentrations, after scaling to the measured alloy where that differed. r²SCAN had the preferred side right in all eight and missed them by 0.05 eV (root mean square), and HSE06 by 0.07 eV, against 0.12 eV for guessing no preference. Arsenic was tested only against Ge, and the values on Si are means over two ordered alloys, of which that with 25% Ge gave P no preference. No measurement tested the segregation energies to the interface itself, the shifts, the offsets, any interstitial, any other dopant or host, or any other sort of junction.", "numerical_checks": "In 13 cases at such junctions, r²SCAN single points in VASP came within 0.02 eV of our DFT code's for one segregation energy each and any shift, and a finer k-mesh moved those by up to 0.02 eV. A longer search found no lower site for that energy. In eight more, with Li, Na, Cu, Br, Tl, Pb, Sc and Cd, r²SCAN in VASP came within 0.03 eV.", "limits": "This is one ordered interface at 0 K, with one dopant atom in each cell. It has no steps, dislocations, vacancies, clusters or second phases, which can dominate a real sample, and nothing tests whether so much of the dopant would dissolve.", "interface": "Calculated figures here are r²SCAN's, unless another method is named. The cell is a coherent (001) superlattice of 30 Å of GaAs and 27 Å of In₀.₅Ga₀.₅P, in the zinc-blende structure, at r²SCAN's lattice constant of GaAs (a = 5.667 Å). The In₀.₅Ga₀.₅P is compressed by 0.2% in the plane. The In₀.₅Ga₀.₅P is an ordered stand-in for the random alloy, in which every P has two In and two Ga neighbours. Its cations have the CuAu order, along an axis in the interface's plane. At both interfaces the GaAs ends in As, which bonds to In and Ga. The atoms and the period were relaxed in r²SCAN from the ideal lattice's sites. No intermixed or stepped interface was tried, and there are no dislocations.", "definitions": "The segregation energy is that of the cell with Be on the lowest site found at the interface, less that with it on the lowest found in one side's interior, both in place of Ga or In. It is negative where the dopant prefers the interface, which reaches from about 5.2 Å under the boundary to 2.9 Å over it. The boundary is the height at which GaAs, below, meets In₀.₅Ga₀.₅P. The energies in sites count from that lowest site at the interface. Every cell is neutral and has one dopant, so in an interior too the dopants form a sheet. Its carriers can pass to the other side, 1 to 2 nm away, so that reference isn't a bulk crystal's at a set Fermi level. The shift is the rise that the dopant gives to the bands of In₀.₅Ga₀.₅P against those of GaAs, from the electrostatic potential at each side's deep atoms, followed along its slope to the boundary. Only one of the cell's two interfaces is doped. An offset is the edge of In₀.₅Ga₀.₅P less that of GaAs. Sites that replace different atoms are compared at the chemical potentials that the crystals GaAs, GaP and InP set. It wasn't tried in place of As or P or as an interstitial, where it may lie lower.", "dopant_density_in_1e14_per_cm2": 1.56, "segregation_energy_eV": {"from the interior of GaAs": {"r2SCAN": -0.02, "HSE06": -0.01}, "from the interior of In₀.₅Ga₀.₅P": {"r2SCAN": -0.21, "HSE06": -0.26}}, "band_offset_shift_eV": {"r2SCAN": null, "HSE06": null}, "lowest_site_at_the_interface": {"relaxed_in": "r2SCAN", "place": "the second atomic layer of GaAs", "sort": "in place of Ga", "height_over_the_boundary_A": -2.2, "neighbours": "4 As at 2.28 to 2.30 Å", "replaces_atom": 77}, "partition_energy_eV": {"inside In₀.₅Ga₀.₅P less inside GaAs": {"r2SCAN": 0.2, "HSE06": 0.24}}, "band_offsets_eV": {"r2SCAN": {"clean": {"valence": -0.23, "conduction": 0.2}}, "HSE06": {"clean": {"valence": -0.27, "conduction": 0.16}}}, "at_a_lower_density_in_r2SCAN": {"dopant_density_in_1e14_per_cm2": 0.78, "segregation_energy_eV": {"from the interior of GaAs": -0.02, "from the interior of In₀.₅Ga₀.₅P": -0.19}, "band_offset_shift_eV": null, "neighbours_at_the_interface": "4 As at 2.27 to 2.30 Å"}, "sites": [{"relaxed_in": "r2SCAN", "place": "the interior of GaAs", "sort": "in place of Ga", "height_over_the_boundary_A": -16.3, "neighbours": "4 As at 2.29 Å", "replaces_atom": 37, "counts_as_the_interface": false, "energy_eV": {"r2SCAN": 0.02, "HSE06": 0.01}}, {"relaxed_in": "r2SCAN", "place": "the eighth atomic layer of GaAs", "sort": "in place of Ga", "height_over_the_boundary_A": -10.7, "neighbours": "4 As at 2.29 Å", "replaces_atom": 53, "counts_as_the_interface": false, "energy_eV": {"r2SCAN": 0.02}}, {"relaxed_in": "r2SCAN", "place": "the fourth atomic layer of GaAs", "sort": "in place of Ga", "height_over_the_boundary_A": -5.0, "neighbours": "4 As at 2.28 to 2.29 Å", "replaces_atom": 69, "counts_as_the_interface": true, "energy_eV": {"r2SCAN": 0.01, "HSE06": 0.0}, "band_offset_shift_eV": {"r2SCAN": null, "HSE06": null}}, {"relaxed_in": "r2SCAN", "place": "the fourth atomic layer of GaAs", "sort": "in place of Ga", "height_over_the_boundary_A": -5.0, "neighbours": "4 As at 2.30 Å", "replaces_atom": 71, "counts_as_the_interface": true, "energy_eV": {"r2SCAN": 0.04}, "band_offset_shift_eV": {"r2SCAN": null}}, {"relaxed_in": "r2SCAN", "place": "the second atomic layer of GaAs", "sort": "in place of Ga", "height_over_the_boundary_A": -2.2, "neighbours": "4 As at 2.28 to 2.30 Å", "replaces_atom": 77, "counts_as_the_interface": true, "energy_eV": {"r2SCAN": 0.0, "HSE06": 0.0}, "band_offset_shift_eV": {"r2SCAN": null, "HSE06": null}}, {"relaxed_in": "r2SCAN", "place": "the first atomic layer of In₀.₅Ga₀.₅P", "sort": "in place of Ga", "height_over_the_boundary_A": 0.8, "neighbours": "2 P at 2.21 Å and 2 As at 2.31 to 2.32 Å", "replaces_atom": 87, "counts_as_the_interface": true, "energy_eV": {"r2SCAN": 0.02}, "band_offset_shift_eV": {"r2SCAN": null}}, {"relaxed_in": "r2SCAN", "place": "the interior of In₀.₅Ga₀.₅P", "sort": "in place of In", "height_over_the_boundary_A": 12.1, "neighbours": "4 P at 2.25 to 2.26 Å", "replaces_atom": 117, "counts_as_the_interface": false, "energy_eV": {"r2SCAN": 0.26}}, {"relaxed_in": "r2SCAN", "place": "the interior of In₀.₅Ga₀.₅P", "sort": "in place of Ga", "height_over_the_boundary_A": 12.1, "neighbours": "4 P at 2.24 Å", "replaces_atom": 119, "counts_as_the_interface": false, "energy_eV": {"r2SCAN": 0.21, "HSE06": 0.26}}], "change_in_an_electrons_potential_energy": {"about": "In r²SCAN, with the dopant on that lowest site: the median over the other atoms in slices of 4 Å, against the deep atoms of GaAs.", "height_over_the_boundary_A": [-29, -26, -22, -18, -13, -10, -6, -2, 2, 6, 10, 14, 18, 22, 26], "eV": [-0.01, -0.02, -0.03, -0.03, 0.01, 0.06, 0.16, 0.35, 0.23, 0.16, 0.11, 0.08, 0.05, 0.02, 0.0]}, "why_null": ["For r²SCAN's shift, HSE06's shift, the lower density's shift and a shift in sites: the doped cell has a partly filled band or bent bands, so that the shift depends on where it's read."], "structures": {"about": "Cartesian positions in Å, both relaxed in r²SCAN. The doped one has the lowest site at the interface, and began from PET-MAD's relaxed structure. Atoms count from 1.", "cell": [[8.0147, 0.0, 0.0], [0.0, 8.0147, 0.0], [0.0, 0.0, 56.9266]], "boundary_z": 29.83, "clean": ["As 4.111 2.027 0.758", "As 0.104 6.034 0.758", "As 3.902 5.989 0.758", "As -0.105 1.981 0.758", "Ga 0.000 0.000 2.186", "Ga 4.007 4.008 2.186", "Ga 4.007 0.001 2.144", "Ga -0.001 4.008 2.144", "As 2.012 0.024 3.584", "As 6.020 4.031 3.584", "As 6.001 -0.023 3.584", "As 1.994 3.984 3.584", "Ga 2.003 2.004 5.021", "Ga 6.010 6.011 5.021", "Ga 2.003 6.011 4.979", "Ga 6.011 2.004 4.979", "As 4.016 2.007 6.417", "As 0.009 6.014 6.417", "As 3.998 6.009 6.417", "As -0.009 2.001 6.417", "Ga 0.000 0.000 7.835", "Ga 4.007 4.008 7.836", "Ga 4.007 0.000 7.831", "Ga -0.001 4.008 7.831", "As 2.004 0.003 9.249", "As 6.011 4.010 9.250", "As 6.010 -0.002 9.250", "As 2.002 4.005 9.250", "Ga 2.003 2.004 10.668", "Ga 6.010 6.011 10.668", "Ga 2.003 6.011 10.664", "Ga 6.011 2.004 10.664", "As 4.008 2.004 12.082", "As 0.001 6.011 12.082", "As 4.006 6.011 12.082", "As -0.001 2.004 12.082", "Ga 0.000 0.000 13.499", "Ga 4.007 4.007 13.499", "Ga 4.007 0.000 13.499", "Ga 0.000 4.007 13.499", "As 2.003 0.000 14.915", "As 6.010 4.007 14.915", "As 6.011 0.000 14.915", "As 2.004 4.007 14.915", "Ga 2.004 2.003 16.332", "Ga 6.011 6.011 16.332", "Ga 2.003 6.011 16.332", "Ga 6.011 2.004 16.332", "As 4.007 2.002 17.748", "As 0.000 6.009 17.748", "As 4.007 6.012 17.748", "As 0.000 2.004 17.748", "Ga 0.000 -0.001 19.162", "Ga 4.007 4.007 19.162", "Ga 4.007 0.000 19.167", "Ga 0.000 4.007 19.167", "As 2.001 -0.002 20.581", "As 6.008 4.006 20.581", "As 6.013 0.000 20.581", "As 2.006 4.008 20.581", "Ga 2.003 2.003 21.995", "Ga 6.011 6.011 21.995", "Ga 2.003 6.010 21.999", "Ga 6.010 2.003 22.000", "As 4.004 1.994 23.413", "As -0.003 6.001 23.413", "As 4.009 6.020 23.413", "As 0.002 2.012 23.414", "Ga -0.001 -0.001 24.809", "Ga 4.007 4.007 24.809", "Ga 4.006 0.000 24.851", "Ga -0.001 4.007 24.851", "As 1.979 -0.009 26.246", "As 5.987 3.998 26.246", "As 6.033 0.009 26.246", "As 2.026 4.016 26.246", "Ga 2.003 2.004 27.644", "Ga 6.010 6.011 27.644", "Ga 2.002 6.011 27.686", "Ga 6.010 2.003 27.686", "As 3.983 1.899 29.072", "As -0.024 5.906 29.072", "As 4.029 6.116 29.072", "As 0.022 2.108 29.071", "In -0.001 0.000 30.570", "In 4.006 4.007 30.571", "Ga 4.006 0.000 30.624", "Ga -0.001 4.007 30.624", "P 2.076 -0.110 32.015", "P 6.084 3.898 32.015", "P 5.936 0.110 32.015", "P 1.929 4.117 32.015", "In 2.003 2.004 33.413", "In 6.010 6.012 33.413", "Ga 2.002 6.011 33.458", "Ga 6.010 2.004 33.458", "P 4.082 1.916 34.856", "P 0.075 5.923 34.856", "P 3.931 6.100 34.856", "P -0.077 2.092 34.856", "In -0.001 0.000 36.274", "In 4.006 4.008 36.274", "Ga 4.006 0.000 36.279", "Ga -0.001 4.008 36.279", "P 2.088 -0.088 37.697", "P 6.095 3.919 37.697", "P 5.925 0.089 37.697", "P 1.918 4.096 37.697", "In 2.003 2.004 39.115", "In 6.010 6.011 39.115", "Ga 2.003 6.011 39.119", "Ga 6.010 2.004 39.119", "P 4.091 1.918 40.537", "P 0.084 5.926 40.537", "P 3.922 6.097 40.537", "P -0.086 2.090 40.537", "In -0.001 0.001 41.958", "In 4.007 4.008 41.958", "Ga 4.007 0.000 41.958", "Ga 0.000 4.008 41.958", "P 2.089 -0.085 43.378", "P 6.097 3.922 43.378", "P 5.924 0.086 43.378", "P 1.917 4.094 43.378", "In 2.003 2.004 44.798", "In 6.010 6.011 44.799", "Ga 2.003 6.012 44.799", "Ga 6.010 2.004 44.798", "P 4.093 1.919 46.219", "P 0.085 5.927 46.219", "P 3.921 6.096 46.219", "P -0.087 2.089 46.219", "In 0.000 0.001 47.642", "In 4.007 4.008 47.642", "Ga 4.007 0.000 47.637", "Ga 0.000 4.008 47.637", "P 2.092 -0.084 49.060", "P 6.099 3.923 49.060", "P 5.922 0.085 49.060", "P 1.915 4.093 49.060", "In 2.003 2.004 50.482", "In 6.010 6.011 50.482", "Ga 2.003 6.012 50.477", "Ga 6.010 2.004 50.477", "P 4.095 1.928 51.900", "P 0.088 5.936 51.900", "P 3.918 6.087 51.900", "P -0.089 2.080 51.900", "In -0.001 0.000 53.343", "In 4.007 4.008 53.343", "Ga 4.007 0.000 53.299", "Ga 0.000 4.008 53.299", "P 2.113 -0.073 54.741", "P 6.120 3.934 54.742", "P 5.901 0.074 54.741", "P 1.894 4.081 54.742", "In 2.003 2.004 56.186", "In 6.010 6.012 56.186", "Ga 2.003 6.011 56.133", "Ga 6.010 2.004 56.133"], "doped": ["As 4.123 2.031 0.788", "As 0.115 6.038 0.788", "As 3.914 5.992 0.788", "As -0.094 1.985 0.788", "Ga 0.010 0.004 2.218", "Ga 4.018 4.011 2.218", "Ga 4.018 0.004 2.176", "Ga 0.010 4.012 2.176", "As 2.023 0.028 3.621", "As 6.030 4.035 3.621", "As 6.012 -0.019 3.621", "As 2.005 3.988 3.621", "Ga 2.013 2.008 5.062", "Ga 6.021 6.016 5.061", "Ga 2.013 6.015 5.019", "Ga 6.021 2.008 5.020", "As 4.026 2.011 6.462", "As 0.019 6.018 6.462", "As 4.008 6.013 6.462", "As 0.001 2.006 6.462", "Ga 0.009 0.004 7.884", "Ga 4.017 4.012 7.884", "Ga 4.017 0.005 7.879", "Ga 0.009 4.012 7.879", "As 2.014 0.007 9.302", "As 6.021 4.015 9.303", "As 6.019 0.002 9.303", "As 2.012 4.010 9.302", "Ga 2.013 2.009 10.724", "Ga 6.020 6.016 10.726", "Ga 2.013 6.016 10.720", "Ga 6.020 2.009 10.720", "As 4.017 2.009 12.143", "As 0.011 6.016 12.145", "As 4.015 6.016 12.144", "As 0.009 2.009 12.143", "Ga 0.010 0.006 13.564", "Ga 4.015 4.012 13.564", "Ga 4.015 0.006 13.564", "Ga 0.010 4.012 13.564", "As 2.013 0.007 14.987", "As 6.020 4.012 14.984", "As 6.020 0.006 14.984", "As 2.013 4.011 14.987", "Ga 2.013 2.009 16.412", "Ga 6.020 6.016 16.403", "Ga 2.013 6.017 16.406", "Ga 6.020 2.009 16.406", "As 4.019 2.008 17.830", "As 0.007 6.016 17.823", "As 4.018 6.017 17.824", "As 0.007 2.010 17.829", "Ga 0.006 0.002 19.248", "Ga 4.022 4.015 19.249", "Ga 4.020 0.002 19.253", "Ga 0.007 4.016 19.252", "As 2.011 0.002 20.659", "As 6.020 4.017 20.673", "As 6.023 -0.001 20.672", "As 2.017 4.015 20.659", "Ga 2.015 2.008 22.079", "Ga 6.024 6.016 22.114", "Ga 2.015 6.016 22.089", "Ga 6.024 2.008 22.092", "As 4.014 2.000 23.488", "As 0.023 6.008 23.513", "As 4.008 6.025 23.512", "As 0.018 2.017 23.490", "Ga 0.053 0.012 24.917", "Ga 3.981 4.003 24.914", "Ga 3.976 0.014 24.954", "Ga 0.059 4.003 24.955", "As 1.994 0.113 26.384", "As 6.006 3.990 26.284", "As 6.043 0.025 26.286", "As 2.040 3.906 26.384", "Be 2.018 2.008 27.681", "Ga 6.022 6.014 27.671", "Ga 2.012 6.018 27.664", "Ga 6.025 2.008 27.770", "As 3.886 1.894 28.979", "As -0.002 5.914 29.079", "As 4.031 6.113 29.076", "As 0.149 2.117 28.978", "In 0.014 0.051 30.529", "In 4.014 3.961 30.529", "Ga 4.011 0.042 30.585", "Ga 0.020 3.966 30.584", "P 2.086 -0.106 31.990", "P 6.097 3.886 31.976", "P 5.947 0.121 31.978", "P 1.943 4.115 31.992", "In 2.014 2.003 33.391", "In 6.022 6.010 33.363", "Ga 2.014 6.012 33.427", "Ga 6.022 2.004 33.431", "P 4.095 1.915 34.838", "P 0.080 5.922 34.827", "P 3.948 6.101 34.827", "P -0.066 2.093 34.838", "In 0.009 -0.002 36.249", "In 4.020 4.011 36.249", "Ga 4.022 -0.002 36.256", "Ga 0.009 4.010 36.256", "P 2.099 -0.090 37.677", "P 6.106 3.921 37.681", "P 5.939 0.088 37.682", "P 1.930 4.099 37.677", "In 2.015 2.005 39.094", "In 6.023 6.012 39.100", "Ga 2.015 6.012 39.103", "Ga 6.023 2.005 39.104", "P 4.102 1.919 40.525", "P 0.097 5.926 40.527", "P 3.934 6.099 40.527", "P -0.072 2.092 40.525", "In 0.012 0.002 41.948", "In 4.019 4.008 41.948", "Ga 4.019 0.002 41.949", "Ga 0.012 4.009 41.949", "P 2.101 -0.084 43.374", "P 6.108 3.923 43.373", "P 5.937 0.089 43.373", "P 1.930 4.095 43.374", "In 2.015 2.006 44.796", "In 6.023 6.013 44.795", "Ga 2.016 6.013 44.796", "Ga 6.023 2.006 44.796", "P 4.105 1.921 46.221", "P 0.097 5.929 46.221", "P 3.934 6.099 46.221", "P -0.074 2.091 46.221", "In 0.012 0.003 47.646", "In 4.019 4.010 47.646", "Ga 4.019 0.003 47.642", "Ga 0.012 4.010 47.642", "P 2.103 -0.082 49.069", "P 6.111 3.926 49.069", "P 5.935 0.088 49.069", "P 1.928 4.095 49.069", "In 2.015 2.007 50.493", "In 6.023 6.014 50.493", "Ga 2.016 6.014 50.488", "Ga 6.023 2.007 50.488", "P 4.107 1.931 51.916", "P 0.100 5.939 51.916", "P 3.931 6.090 51.916", "P -0.076 2.083 51.916", "In 0.012 0.003 53.361", "In 4.019 4.010 53.361", "Ga 4.019 0.003 53.316", "Ga 0.012 4.011 53.316", "P 2.125 -0.070 54.764", "P 6.132 3.938 54.764", "P 5.913 0.077 54.764", "P 1.906 4.085 54.764", "In 2.015 2.007 56.211", "In 6.022 6.015 56.211", "Ga 2.015 6.015 56.157", "Ga 6.022 2.007 56.157"]}, "run_times": ["r²SCAN relaxation in our DFT code, 23 runs (160 atoms): 186 to 720 s each on 16 vCPUs (AMD EPYC).", "search of the dopant's sites with the learned potential PET-MAD (160 atoms): 151 s on 16 vCPUs (Intel Xeon).", "r²SCAN single point in our DFT code, 12 runs (2 to 160 atoms): 6 to 127 s each on 16 vCPUs (AMD EPYC).", "r²SCAN single point in our DFT code, 17 runs (160 atoms): 197 to 633 s each on 32 vCPUs (AMD EPYC).", "HSE06 single point in our DFT code, 10 runs (160 atoms): 149 to 192 s each on 32 vCPUs (AMD EPYC).", "r²SCAN relaxation in our DFT code, 4 runs (320 atoms): 185 to 509 s each on 32 vCPUs (AMD EPYC).", "r²SCAN single point in our DFT code, 4 runs (320 atoms): 498 to 930 s each on 60 vCPUs (AMD EPYC, Intel Xeon).", "r²SCAN band edges of a bulk crystal in our DFT code, 4 runs (2 to 8 atoms): 2 to 15 s each on 16 vCPUs (AMD EPYC).", "HSE06 band edges of a bulk crystal in our DFT code, 2 runs (2 to 8 atoms): 8 to 30 s each on 16 vCPUs (AMD EPYC)."]}